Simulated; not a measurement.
{"formula": "Hg2ReF6", "space_group": "P-31m", "property": "magnetic ordering temperature, exchange couplings and magnons", "method": {"name": "r²SCAN linear response, with a classical Monte Carlo", "program": "The DFT code and UppASD 6.0.2"}, "notes": ["These values belong to the calculated collinear order, which may well not be the real one, and another order would have others.", "The spins are turned slightly, with all the electrons free to relax, and the energy is mapped on E = −Σ J e·e over pairs of unit vectors, so a positive J favours parallel spins.", "The model leaves out anisotropy, which can hold a collinear order against a small gain.", "The Curie–Weiss temperature is much rougher than an ordering temperature, and can have the wrong sign where couplings compete.", "A coupling's neighbours are the number of such pairs that an atom of its first site has, on average.", "The values leave out spin–orbit coupling.", "The remaining notes are on the crystal's structure and ground state.", "Without a U, r²SCAN+rVV10 can turn an insulating oxide or halide with moments into a metal.", "The magnetic orders were compared without spin–orbit coupling, which is strong on Re, and can change which is lowest.", "r²SCAN+rVV10 can give a metal moments that are too large, or that the real one lacks, and can choose the wrong order."], "caution": "Some of these results are doubtful; see the notes after them.", "values": {"neel_temperature_K": null, "mean_field_temperature_K": null, "curie_weiss_temperature_K": 27, "model_keeps_the_order": false, "magnon_bandwidth_meV": null, "mean_spins_with_what_they_induce_μB": {"Re": 1.7}, "chief_couplings": [{"pair": "Re–Re", "distance_Å": 4.87, "neighbours": 2, "spins": "parallel", "J_meV": 0.65}, {"pair": "Re–Re", "distance_Å": 4.87, "neighbours": 4, "spins": "opposed", "J_meV": 0.12}, {"pair": "Re–Re", "distance_Å": 7.15, "neighbours": 2, "spins": "opposed", "J_meV": 0.16}, {"pair": "Re–Re", "distance_Å": 8.44, "neighbours": 2, "spins": "parallel", "J_meV": 0.18}, {"pair": "Re–Re", "distance_Å": 8.44, "neighbours": 4, "spins": "opposed", "J_meV": -0.03}, {"pair": "Re–Re", "distance_Å": 8.65, "neighbours": 4, "spins": "parallel", "J_meV": 0.79}, {"pair": "Re–Re", "distance_Å": 8.65, "neighbours": 8, "spins": "half opposed", "J_meV": 0.03}, {"pair": "Re–Re", "distance_Å": 11.06, "neighbours": 12, "spins": "33% opposed", "J_meV": 0.02}, {"pair": "Re–Re", "distance_Å": 12.9, "neighbours": 4, "spins": "opposed", "J_meV": 0.08}, {"pair": "Re–Re", "distance_Å": 12.9, "neighbours": 4, "spins": "parallel", "J_meV": 0.05}, {"pair": "Re–Re", "distance_Å": 12.9, "neighbours": 4, "spins": "opposed", "J_meV": -0.03}]}, "structure": {"cell": {"a": 4.874, "c": 7.149}, "sites": [["Hg", "2c", "1/3", "2/3", 0], ["Re", "1b", 0, 0, 0.5], ["F", "6k", 0.3088, 0, 0.3431]], "relaxed_in": "r²SCAN+rVV10", "starting_structure": "a calculated one from the Alexandria database"}, "ground_state": {"method": "r²SCAN+rVV10", "program": "dft", "energy_above_hull_meV_per_atom": 20, "magnetic_order": "antiferromagnetic", "kind_of_order_is_decided_in_this_method": false}, "notes_on_the_results": {"notes": ["An oxide or a halide without a gap is often a false metal, whose couplings can be far from the real crystal's.", "In this calculation it is a metal. The moment on F (0.10 μB) counts as induced, and not as a spin. Induced moments are by Hirshfeld's partitioning.", "All of one atom's couplings add up to: Re +4.24 meV. In such a sum each counts as positive where it favours this order. The model fades them out between 12 and 24 Å, and each sum is of the faded ones, though the chief couplings are given whole. Pairs that the crystal's symmetry relates have different couplings in this order, which no Heisenberg model on a rigid lattice would give. One cause may be that the order strains the cell, so that the pairs' lengths differ from those listed by up to 0.10 Å. The couplings are therefore averaged, and then add up to: Re +0.35 meV. In the model, parallel spins lie 3.3 meV per spin below this order, with the structure held.", "Cooled in UppASD, the model ends in another collinear order, 3.3 meV per spin below this order. That gain is 95.0% of the cooled state's energy. In that state the Re–Re pairs at 4.87 Å that are opposed in this order have a mean cosine of +1.00, and the Re–Re pairs at 8.65 Å that are opposed in this order have a mean cosine of +1.00. That is for the averaged couplings. With those that were calculated, a small turn lowers this order's energy markedly, so a canted state or another order may lie lower.", "In a classical Monte Carlo (UppASD) the cooled state orders at 24 K, against 27 K in mean field. Since that state isn't the collinear order that was calculated, neither of its temperatures is given as a value. Couplings from small turns may not hold so far from the calculated order, so they suggest only that turning some spins would lower it.", "The response is on a k-mesh of 324 points, with a smearing of 0.1 eV.", "A metal's distant couplings converge slowly. In our test on 142 metals of up to 16 atoms, by the force theorem, a k-mesh 1.5 times as fine, with the couplings faded out by 36 Å, changed the mean-field temperature by a median 1%. It changed those stiffnesses and magnon speeds that we would give as values by a median 3%, and one in ten by over 14%, and it reversed the order's stability against small turns in 9 of the metals.", "The remaining notes are on the crystal's structure and ground state.", "The crystal lies 20 meV per atom above another structure of this formula, one from our own calculations in space group C2/m.", "The magnetic order is undecided, since the lowest states are too close to rank with confidence.", "In its magnetic order, a distortion strains the crystal by up to 0.8% and shifts atoms by up to 0.08 Å, which is averaged out in the structure that is given."]}, "run_times": {"this_property": ["r²SCAN single point (18 atoms, 48 k-points, spin-polarised, light settings): 11 s on 4 vCPUs (AMD EPYC).", "r²SCAN single point with exchange couplings (18 atoms, 324 k-points, spin-polarised): 11 min on 16 vCPUs (Intel Xeon).", "UppASD, classical Heisenberg Monte Carlo temperature scan with the model's ground state (2 spins and 402 couplings per cell, supercells of some thousands of spins): 3.6 min on 2 vCPUs (AMD EPYC).", "Together these used 3.1 vCPU-hours."]}}